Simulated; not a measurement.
{"material": "amorphous AlTaO₄ on 4H-SiC", "family": "amorphous insulators on GaN and silicon carbide", "design": {"channel": "4H-SiC", "host": "Al", "guest": "Ta", "share": 0.5, "nitrogen": 0}, "what": "one periodic stack of amorphous AlTaO₄ and 4H-SiC(0001), with two interfaces", "formula": "Al17Ta17C120H24O80Si120", "method": "Quenched from the melt with the learned potential PET-MAD, and partly relaxed in r²SCAN with the channel's inner planes held. The barriers use this stack's line-up, HSE06 edges for the channel, and dielectric-dependent PBE0 edges for the vibrating glass. The channel is two mirrored halves, whose backs are capped with hydrogen and face each other across a gap.", "check_against_measurements": {"summary": "Barriers for holes were compared with 18 photoemission values from three groups, mostly of simple oxides on GaN. A change of insulator within one group's values was 0.63 eV off, against 1.03 eV for predicting no change, but among the metal oxides alone it was hardly better than predicting no change. Barriers for electrons failed the same check (1.6 eV off, no better than no change), and oxynitrides, the interface's own dipole and the other properties are unchecked.", "properties": {"barrier for holes": {"bar": "missed, with an error in a change of 0.63 eV, where 0.5 was allowed and predicting no change gives 1.03", "least_change_taken_as_resolved": "0.65 eV"}}, "failed": {"barrier for electrons": "an error in a change of 1.63 eV, against a bar of 0.50 and 1.60 for predicting no change"}}, "known_limit": "Against 12 measured cases on GaN and SiC, ten of this method's conduction edges were within about 0.8 eV, as often high as low. MgO's was about 3 eV too low, and that of an oxide of Al and Ti 1.5 eV too high. So a change in the barrier for electrons between insulators was no better than predicting none.", "caveats": ["By our own rule, a cell is partly crystallised if its cations' strongest Bragg peak is over half a perfect crystal's. Glassy ones have 0.15 to 0.4 of it, and some lie between.", "The hybrid's gaps of these glasses can miss those of real films by about 2 eV either way. Silica's is 9.9 eV against a measured 8.9 (Afanas'ev and Stesmans, 2000), and MgO's barriers on GaN are 2.3 eV for holes and 0.1 for electrons, against a measured 1.2 and 2.8 (Supardan and colleagues, 2019)."], "against_photoemission": "This very pair wasn't compared. In the check's Al₂O₃ on 4H-SiC, the insulator's conduction edge over the channel's valence edge is 0.82 eV below one group's measured value, and the barrier for holes is 0.71 eV above one group's measured value. In the check's Al₂Hf₂O₇ on 4H-SiC, the insulator's conduction edge over the channel's valence edge is 0.24 eV below one group's measured value, and the barrier for holes is 1.01 eV above one group's measured value. This design may miss by another amount.", "quench_ps": 13.8, "partly_crystallised": false, "strongest_bragg_peak_of_the_cations": 0.231, "barriers_ev": {"electrons": -0.01, "holes": 3.234}, "r2scan_gap_at_one_k_point_ev": 1.682, "largest_force_left_ev_angstrom": 0.113, "structure_from_learned_potential": {"lattice_angstrom": [[9.228, 5.328, 0.0], [-9.228, 5.328, 0.0], [0.0, 0.0, 45.23]], "sites_fractional": [["Si", 0.0019, 0.4944, 0.6088], ["Si", 0.1664, 0.8346, 0.6041], ["Si", 0.003, 0.9988, 0.6051], ["Si", 0.1678, 0.3338, 0.6064], ["Si", 0.33, 0.6668, 0.6064], ["Si", 0.3358, 0.1676, 0.6053], ["Si", 0.496, 0.4952, 0.6067], ["Si", 0.6668, 0.8321, 0.6043], ["Si", 0.4983, 0.9969, 0.6069], ["Si", 0.662, 0.3264, 0.6067], ["Si", 0.8308, 0.6668, 0.6068], ["Si", 0.833, 0.1649, 0.6038], ["C", 0.1637, 0.665, 0.5924], ["C", 0.3348, 0.0006, 0.5915], ["C", 0.1683, 0.1671, 0.5923], ["C", 0.3321, 0.5015, 0.5923], ["C", 0.4981, 0.8317, 0.5925], ["C", 0.4998, 0.3322, 0.5913], ["C", 0.6639, 0.6631, 0.592], ["C", 0.8358, 0.999, 0.5914], ["C", 0.6646, 0.1617, 0.5916], ["C", 0.8335, 0.4978, 0.5949], ["C", 0.9982, 0.831, 0.5914], ["C", 0.0005, 0.3314, 0.5918], ["Si", 0.1657, 0.6657, 0.5506], ["Si", 0.3341, 0.0006, 0.5501], ["Si", 0.1671, 0.1671, 0.5504], ["Si", 0.3331, 0.5005, 0.5506], ["Si", 0.4992, 0.833, 0.5504], ["Si", 0.5, 0.3332, 0.5502], ["Si", 0.6658, 0.6654, 0.5504], ["Si", 0.8341, 1.0, 0.5499], ["Si", 0.6657, 0.1656, 0.5502], ["Si", 0.8336, 0.4997, 0.5516], ["Si", 0.9993, 0.8326, 0.55], ["Si", 0.0004, 0.3336, 0.5503], ["C", 0.1667, 0.5, 0.5364], ["C", 0.3333, 0.8333, 0.5364], ["C", 0.1667, 1.0, 0.5364], ["C", 0.3333, 0.3333, 0.5364], ["C", 0.5, 0.6667, 0.5364], ["C", 0.5, 0.1667, 0.5364], ["C", 0.6667, 0.5, 0.5364], ["C", 0.8333, 0.8333, 0.5364], ["C", 0.6667, 1.0, 0.5364], ["C", 0.8333, 0.3333, 0.5364], ["C", 0.0, 0.6667, 0.5364], ["C", 0.0, 0.1667, 0.5364], ["Si", 0.1667, 0.5, 0.4945], ["Si", 0.3333, 0.8333, 0.4945], ["Si", 0.1667, 1.0, 0.4945], ["Si", 0.3333, 0.3333, 0.4945], ["Si", 0.5, 0.6667, 0.4945], ["Si", 0.5, 0.1667, 0.4945], ["Si", 0.6667, 0.5, 0.4945], ["Si", 0.8333, 0.8333, 0.4945], ["Si", 0.6667, 1.0, 0.4945], ["Si", 0.8333, 0.3333, 0.4945], ["Si", 0.0, 0.6667, 0.4945], ["Si", 0.0, 0.1667, 0.4945], ["C", 0.1667, 0.6667, 0.4806], ["C", 0.3333, 0.0, 0.4806], ["C", 0.1667, 0.1667, 0.4806], ["C", 0.3333, 0.5, 0.4806], ["C", 0.5, 0.8333, 0.4806], ["C", 0.5, 0.3333, 0.4806], ["C", 0.6667, 0.6667, 0.4806], ["C", 0.8333, 0.0, 0.4806], ["C", 0.6667, 0.1667, 0.4806], ["C", 0.8333, 0.5, 0.4806], ["C", 0.0, 0.8333, 0.4806], ["C", 0.0, 0.3333, 0.4806], ["Si", 0.1667, 0.6667, 0.4389], ["Si", 0.3333, 0.0, 0.4389], ["Si", 0.1667, 0.1667, 0.4389], ["Si", 0.3333, 0.5, 0.4389], ["Si", 0.5, 0.8333, 0.4389], ["Si", 0.5, 0.3333, 0.4389], ["Si", 0.6667, 0.6667, 0.4389], ["Si", 0.8333, 0.0, 0.4389], ["Si", 0.6667, 0.1667, 0.4389], ["Si", 0.8333, 0.5, 0.4389], ["Si", 0.0, 0.8333, 0.4389], ["Si", 0.0, 0.3333, 0.4389], ["C", 1.0, 0.5, 0.4251], ["C", 0.1667, 0.8333, 0.4251], ["C", 0.0, 0.0, 0.4251], ["C", 0.1667, 0.3333, 0.4251], ["C", 0.3333, 0.6667, 0.4251], ["C", 0.3333, 0.1667, 0.4251], ["C", 0.5, 0.5, 0.4251], ["C", 0.6667, 0.8333, 0.4251], ["C", 0.5, 1.0, 0.4251], ["C", 0.6667, 0.3333, 0.4251], ["C", 0.8333, 0.6667, 0.4251], ["C", 0.8333, 0.1667, 0.4251], ["Si", 1.0, 0.5, 0.3832], ["Si", 0.1667, 0.8333, 0.3832], ["Si", 0.0, 0.0, 0.3832], ["Si", 0.1667, 0.3333, 0.3832], ["Si", 0.3333, 0.6667, 0.3832], ["Si", 0.3333, 0.1667, 0.3832], ["Si", 0.5, 0.5, 0.3832], ["Si", 0.6667, 0.8333, 0.3832], ["Si", 0.5, 1.0, 0.3832], ["Si", 0.6667, 0.3333, 0.3832], ["Si", 0.8333, 0.6667, 0.3832], ["Si", 0.8333, 0.1667, 0.3832], ["C", 0.1667, 0.6667, 0.3693], ["C", 0.3333, 0.0, 0.3693], ["C", 0.1667, 0.1667, 0.3693], ["C", 0.3333, 0.5, 0.3693], ["C", 0.5, 0.8333, 0.3693], ["C", 0.5, 0.3333, 0.3693], ["C", 0.6667, 0.6667, 0.3693], ["C", 0.8333, 0.0, 0.3693], ["C", 0.6667, 0.1667, 0.3693], ["C", 0.8333, 0.5, 0.3693], ["C", 0.0, 0.8333, 0.3693], ["C", 0.0, 0.3333, 0.3693], ["H", 0.1667, 0.6667, 0.3456], ["H", 0.3333, 0.0, 0.3456], ["H", 0.1667, 0.1667, 0.3456], ["H", 0.3333, 0.5, 0.3456], ["H", 0.5, 0.8333, 0.3456], ["H", 0.5, 0.3333, 0.3456], ["H", 0.6667, 0.6667, 0.3456], ["H", 0.8333, 0.0, 0.3456], ["H", 0.6667, 0.1667, 0.3456], ["H", 0.8333, 0.5, 0.3456], ["H", 0.0, 0.8333, 0.3456], ["H", 0.0, 0.3333, 0.3456], ["Si", 0.9932, 0.4983, 0.9987], ["Si", 0.1626, 0.8391, 0.9993], ["Si", 0.9965, 0.0039, 0.9997], ["Si", 0.1536, 0.3349, 0.996], ["Si", 0.3282, 0.6692, 0.001], ["Si", 0.3321, 0.1721, 0.0004], ["Si", 0.4997, 0.5087, 0.998], ["Si", 0.666, 0.8381, 0.0004], ["Si", 0.495, 0.0034, 0.999], ["Si", 0.6653, 0.3417, 0.9987], ["Si", 0.8297, 0.6716, 0.0002], ["Si", 0.8281, 0.1667, 0.0015], ["C", 0.161, 0.6696, 0.0131], ["C", 0.3303, 0.003, 0.0139], ["C", 0.1632, 0.1714, 0.0121], ["C", 0.3272, 0.4999, 0.012], ["C", 0.4978, 0.8374, 0.0133], ["C", 0.4979, 0.3397, 0.0132], ["C", 0.6644, 0.6712, 0.0143], ["C", 0.8314, 0.0022, 0.0147], ["C", 0.6615, 0.1698, 0.013], ["C", 0.8313, 0.5054, 0.0137], ["C", 0.9975, 0.838, 0.014], ["C", 0.994, 0.3342, 0.0145], ["Si", 0.1651, 0.6669, 0.0552], ["Si", 0.3329, 0.0003, 0.0555], ["Si", 0.1659, 0.168, 0.0548], ["Si", 0.3317, 0.499, 0.0546], ["Si", 0.4998, 0.8342, 0.0554], ["Si", 0.4999, 0.335, 0.0551], ["Si", 0.6662, 0.6671, 0.0556], ["Si", 0.8334, 0.0001, 0.056], ["Si", 0.6656, 0.1675, 0.0552], ["Si", 0.8331, 0.5007, 0.0552], ["Si", 0.9997, 0.8342, 0.0556], ["Si", 0.9995, 0.3337, 0.0555], ["C", 0.1667, 0.5, 0.0695], ["C", 0.3333, 0.8333, 0.0695], ["C", 0.1667, 1.0, 0.0695], ["C", 0.3333, 0.3333, 0.0695], ["C", 0.5, 0.6667, 0.0695], ["C", 0.5, 0.1667, 0.0695], ["C", 0.6667, 0.5, 0.0695], ["C", 0.8333, 0.8333, 0.0695], ["C", 0.6667, 1.0, 0.0695], ["C", 0.8333, 0.3333, 0.0695], ["C", 0.0, 0.6667, 0.0695], ["C", 0.0, 0.1667, 0.0695], ["Si", 0.1667, 0.5, 0.1113], ["Si", 0.3333, 0.8333, 0.1113], ["Si", 0.1667, 1.0, 0.1113], ["Si", 0.3333, 0.3333, 0.1113], ["Si", 0.5, 0.6667, 0.1113], ["Si", 0.5, 0.1667, 0.1113], ["Si", 0.6667, 0.5, 0.1113], ["Si", 0.8333, 0.8333, 0.1113], ["Si", 0.6667, 1.0, 0.1113], ["Si", 0.8333, 0.3333, 0.1113], ["Si", 0.0, 0.6667, 0.1113], ["Si", 0.0, 0.1667, 0.1113], ["C", 0.1667, 0.6667, 0.1253], ["C", 0.3333, 0.0, 0.1253], ["C", 0.1667, 0.1667, 0.1253], ["C", 0.3333, 0.5, 0.1253], ["C", 0.5, 0.8333, 0.1253], ["C", 0.5, 0.3333, 0.1253], ["C", 0.6667, 0.6667, 0.1253], ["C", 0.8333, 0.0, 0.1253], ["C", 0.6667, 0.1667, 0.1253], ["C", 0.8333, 0.5, 0.1253], ["C", 0.0, 0.8333, 0.1253], ["C", 0.0, 0.3333, 0.1253], ["Si", 0.1667, 0.6667, 0.167], ["Si", 0.3333, 0.0, 0.167], ["Si", 0.1667, 0.1667, 0.167], ["Si", 0.3333, 0.5, 0.167], ["Si", 0.5, 0.8333, 0.167], ["Si", 0.5, 0.3333, 0.167], ["Si", 0.6667, 0.6667, 0.167], ["Si", 0.8333, 0.0, 0.167], ["Si", 0.6667, 0.1667, 0.167], ["Si", 0.8333, 0.5, 0.167], ["Si", 0.0, 0.8333, 0.167], ["Si", 0.0, 0.3333, 0.167], ["C", 1.0, 0.5, 0.1808], ["C", 0.1667, 0.8333, 0.1808], ["C", 0.0, 0.0, 0.1808], ["C", 0.1667, 0.3333, 0.1808], ["C", 0.3333, 0.6667, 0.1808], ["C", 0.3333, 0.1667, 0.1808], ["C", 0.5, 0.5, 0.1808], ["C", 0.6667, 0.8333, 0.1808], ["C", 0.5, 1.0, 0.1808], ["C", 0.6667, 0.3333, 0.1808], ["C", 0.8333, 0.6667, 0.1808], ["C", 0.8333, 0.1667, 0.1808], ["Si", 1.0, 0.5, 0.2227], ["Si", 0.1667, 0.8333, 0.2227], ["Si", 0.0, 0.0, 0.2227], ["Si", 0.1667, 0.3333, 0.2227], ["Si", 0.3333, 0.6667, 0.2227], ["Si", 0.3333, 0.1667, 0.2227], ["Si", 0.5, 0.5, 0.2227], ["Si", 0.6667, 0.8333, 0.2227], ["Si", 0.5, 1.0, 0.2227], ["Si", 0.6667, 0.3333, 0.2227], ["Si", 0.8333, 0.6667, 0.2227], ["Si", 0.8333, 0.1667, 0.2227], ["C", 0.1667, 0.6667, 0.2366], ["C", 0.3333, 0.0, 0.2366], ["C", 0.1667, 0.1667, 0.2366], ["C", 0.3333, 0.5, 0.2366], ["C", 0.5, 0.8333, 0.2366], ["C", 0.5, 0.3333, 0.2366], ["C", 0.6667, 0.6667, 0.2366], ["C", 0.8333, 0.0, 0.2366], ["C", 0.6667, 0.1667, 0.2366], ["C", 0.8333, 0.5, 0.2366], ["C", 0.0, 0.8333, 0.2366], ["C", 0.0, 0.3333, 0.2366], ["H", 0.1667, 0.6667, 0.2603], ["H", 0.3333, 0.0, 0.2603], ["H", 0.1667, 0.1667, 0.2603], ["H", 0.3333, 0.5, 0.2603], ["H", 0.5, 0.8333, 0.2603], ["H", 0.5, 0.3333, 0.2603], ["H", 0.6667, 0.6667, 0.2603], ["H", 0.8333, 0.0, 0.2603], ["H", 0.6667, 0.1667, 0.2603], ["H", 0.8333, 0.5, 0.2603], ["H", 0.0, 0.8333, 0.2603], ["H", 0.0, 0.3333, 0.2603], ["O", 0.8313, 0.1637, 0.6404], ["O", 0.132, 0.7937, 0.6911], ["O", 0.824, 0.9588, 0.8005], ["O", 0.2007, 0.1696, 0.6865], ["O", 0.0355, 0.7289, 0.8566], ["O", 0.8301, 0.3482, 0.915], ["Ta", 0.7851, 0.8068, 0.6698], ["Al", 0.6947, 0.3922, 0.926], ["O", 0.016, 0.289, 0.6942], ["Ta", 0.8222, 0.1639, 0.6808], ["O", 0.187, 0.0029, 0.7878], ["O", 0.8336, 0.693, 0.9638], ["Al", 0.8367, 0.0081, 0.9411], ["O", 0.9954, 0.086, 0.7401], ["O", 0.3235, 0.6801, 0.9649], ["O", 0.22, 0.6288, 0.8456], ["O", 0.6742, 0.3296, 0.7507], ["Al", 0.9913, 0.8363, 0.9465], ["O", 0.2063, 0.3887, 0.7525], ["Ta", 0.5388, 0.9597, 0.7755], ["O", 0.3394, 0.169, 0.6424], ["O", 0.4356, 0.0419, 0.7589], ["O", 0.4582, 0.1926, 0.8147], ["Al", 0.645, 0.6841, 0.9402], ["O", 0.9025, 0.161, 0.9145], ["Ta", 0.7775, 0.7812, 0.8171], ["O", 0.1523, 0.8547, 0.963], ["O", 0.8266, 0.5183, 0.7036], ["O", 0.6802, 0.8426, 0.6399], ["O", 0.511, 0.7116, 0.9166], ["Al", 0.1639, 0.4896, 0.8716], ["O", 0.2014, 0.5544, 0.9071], ["O", 0.9597, 0.4861, 0.7514], ["O", 0.9143, 0.241, 0.7697], ["O", 0.6678, 0.1762, 0.8645], ["O", 0.4243, 0.3657, 0.7814], ["O", 0.5292, 0.2252, 0.9149], ["O", 0.504, 0.3102, 0.6895], ["O", 0.664, 0.1444, 0.7988], ["O", 0.1548, 0.587, 0.6952], ["Ta", 0.5219, 0.0879, 0.8375], ["Al", 0.3676, 0.338, 0.6676], ["O", 0.5205, 0.5395, 0.9628], ["O", 0.6678, 0.3548, 0.9636], ["O", 0.594, 0.6541, 0.8018], ["Ta", 0.3858, 0.074, 0.9348], ["O", 0.8266, 0.6917, 0.6427], ["Al", 0.8394, 0.2395, 0.885], ["O", 0.7789, 0.9823, 0.6891], ["O", 0.1043, 0.2169, 0.8066], ["O", 0.6741, 0.2018, 0.6937], ["O", 0.4787, 0.0025, 0.9624], ["O", 0.0216, 0.4782, 0.644], ["Al", 0.8186, 0.7252, 0.8945], ["Ta", 0.9981, 0.5642, 0.8337], ["O", 0.4802, 0.4752, 0.6418], ["Ta", 0.4294, 0.5392, 0.7764], ["Al", 0.8635, 0.0587, 0.7668], ["O", 0.2742, 0.5214, 0.8006], ["Al", 0.5028, 0.1643, 0.6652], ["O", 0.2876, 0.1911, 0.74], ["O", 0.2254, 0.0499, 0.9101], ["O", 0.9122, 0.7537, 0.7986], ["O", 0.7017, 0.5606, 0.913], ["O", 0.4344, 0.7805, 0.6972], ["O", 0.4837, 0.9899, 0.6437], ["Al", 0.082, 0.8145, 0.7818], ["O", 0.9736, 0.4285, 0.8649], ["Ta", 0.3471, 0.7162, 0.9253], ["O", 0.1174, 0.326, 0.961], ["O", 0.7985, 0.8433, 0.9192], ["O", 0.6398, 0.2931, 0.6413], ["O", 0.1975, 0.3482, 0.8646], ["O", 0.1758, 0.853, 0.6403], ["O", 0.0126, 0.9898, 0.6414], ["O", 0.8972, 0.1504, 0.8559], ["O", 0.3403, 0.1681, 0.9642], ["Al", 0.4574, 0.6266, 0.7028], ["O", 0.9813, 0.4765, 0.9634], ["O", 0.3245, 0.8749, 0.9107], ["O", 0.6799, 0.8502, 0.9639], ["O", 0.468, 0.8992, 0.8191], ["O", 0.6866, 0.9796, 0.7517], ["Ta", 0.0134, 0.6162, 0.7187], ["O", 0.6301, 0.6708, 0.6897], ["Ta", 0.1426, 0.9724, 0.6721], ["Ta", 0.0721, 0.1741, 0.8467], ["O", 0.8264, 0.1506, 0.9651], ["O", 0.8118, 0.4741, 0.8119], ["O", 0.783, 0.7553, 0.8575], ["O", 0.3115, 0.4498, 0.6908], ["O", 0.001, 0.7909, 0.9083], ["Ta", 0.3106, 0.8091, 0.6735], ["O", 0.1434, 0.7144, 0.8019], ["O", 0.3443, 0.9869, 0.858], ["O", 0.3492, 0.0102, 0.6843], ["O", 0.0916, 0.0101, 0.8571], ["O", 0.4137, 0.7557, 0.7754], ["Ta", 0.8152, 0.3521, 0.7799], ["O", 0.4909, 0.5987, 0.739], ["O", 0.3155, 0.6761, 0.6431], ["O", 0.9816, 0.9914, 0.9622], ["O", 0.054, 0.7671, 0.7451], ["Al", 0.1035, 0.3605, 0.7866], ["Ta", 0.359, 0.1571, 0.776], ["Al", 0.1454, 0.4521, 0.6686], ["O", 0.0052, 0.4246, 0.8061], ["Al", 0.6615, 0.3537, 0.7111], ["O", 0.1795, 0.3412, 0.6424], ["Ta", 0.1545, 0.2399, 0.7233], ["Al", 0.3027, 0.7039, 0.8105], ["O", 0.9641, 0.8841, 0.6923], ["Ta", 0.1658, 0.9093, 0.8798], ["Al", 0.9506, 0.3163, 0.9434]]}, "structure_after_r2scan": {"lattice_angstrom": [[9.228, 5.328, 0.0], [-9.228, 5.328, 0.0], [0.0, 0.0, 45.23]], "sites_fractional": [["Si", 0.0067, 0.4935, 0.6096], ["Si", 0.1693, 0.8343, 0.6034], ["Si", 0.0053, 0.9972, 0.6056], ["Si", 0.1703, 0.3319, 0.6068], ["Si", 0.3336, 0.6672, 0.6055], ["Si", 0.339, 0.1673, 0.6049], ["Si", 0.4986, 0.4946, 0.6067], ["Si", 0.6699, 0.8306, 0.6046], ["Si", 0.5022, 0.9975, 0.6059], ["Si", 0.6657, 0.3269, 0.6068], ["Si", 0.8332, 0.6646, 0.6065], ["Si", 0.8351, 0.1635, 0.6045], ["C", 0.166, 0.6642, 0.5925], ["C", 0.3379, 0.0005, 0.5913], ["C", 0.1702, 0.1656, 0.5926], ["C", 0.3339, 0.5002, 0.5925], ["C", 0.5024, 0.832, 0.5924], ["C", 0.5031, 0.3323, 0.5914], ["C", 0.6662, 0.6621, 0.5921], ["C", 0.8379, 0.9982, 0.592], ["C", 0.6683, 0.1625, 0.5918], ["C", 0.8372, 0.4969, 0.5953], ["C", 0.0003, 0.8302, 0.5915], ["C", 0.0026, 0.3298, 0.5925], ["Si", 0.1656, 0.6653, 0.5504], ["Si", 0.3348, 0.0007, 0.5498], ["Si", 0.1672, 0.1667, 0.5504], ["Si", 0.3333, 0.5002, 0.5506], ["Si", 0.5002, 0.8331, 0.5502], ["Si", 0.5007, 0.3333, 0.5502], ["Si", 0.6661, 0.6651, 0.5504], ["Si", 0.8346, 0.9999, 0.5501], ["Si", 0.6664, 0.1657, 0.5502], ["Si", 0.8343, 0.4994, 0.5516], ["Si", 0.9995, 0.8325, 0.5499], ["Si", 0.0006, 0.3331, 0.5506], ["C", 0.1667, 0.5, 0.5364], ["C", 0.3333, 0.8333, 0.5364], ["C", 0.1667, 1.0, 0.5364], ["C", 0.3333, 0.3333, 0.5364], ["C", 0.5, 0.6667, 0.5364], ["C", 0.5, 0.1667, 0.5364], ["C", 0.6667, 0.5, 0.5364], ["C", 0.8333, 0.8333, 0.5364], ["C", 0.6667, 1.0, 0.5364], ["C", 0.8333, 0.3333, 0.5364], ["C", 0.0, 0.6667, 0.5364], ["C", 0.0, 0.1667, 0.5364], ["Si", 0.1667, 0.5, 0.4945], ["Si", 0.3333, 0.8333, 0.4945], ["Si", 0.1667, 1.0, 0.4945], ["Si", 0.3333, 0.3333, 0.4945], ["Si", 0.5, 0.6667, 0.4945], ["Si", 0.5, 0.1667, 0.4945], ["Si", 0.6667, 0.5, 0.4945], ["Si", 0.8333, 0.8333, 0.4945], ["Si", 0.6667, 1.0, 0.4945], ["Si", 0.8333, 0.3333, 0.4945], ["Si", 0.0, 0.6667, 0.4945], ["Si", 0.0, 0.1667, 0.4945], ["C", 0.1667, 0.6667, 0.4806], ["C", 0.3333, 0.0, 0.4806], ["C", 0.1667, 0.1667, 0.4806], ["C", 0.3333, 0.5, 0.4806], ["C", 0.5, 0.8333, 0.4806], ["C", 0.5, 0.3333, 0.4806], ["C", 0.6667, 0.6667, 0.4806], ["C", 0.8333, 0.0, 0.4806], ["C", 0.6667, 0.1667, 0.4806], ["C", 0.8333, 0.5, 0.4806], ["C", 0.0, 0.8333, 0.4806], ["C", 0.0, 0.3333, 0.4806], ["Si", 0.1667, 0.6667, 0.4389], ["Si", 0.3333, 0.0, 0.4389], ["Si", 0.1667, 0.1667, 0.4389], ["Si", 0.3333, 0.5, 0.4389], ["Si", 0.5, 0.8333, 0.4389], ["Si", 0.5, 0.3333, 0.4389], ["Si", 0.6667, 0.6667, 0.4389], ["Si", 0.8333, 0.0, 0.4389], ["Si", 0.6667, 0.1667, 0.4389], ["Si", 0.8333, 0.5, 0.4389], ["Si", 0.0, 0.8333, 0.4389], ["Si", 0.0, 0.3333, 0.4389], ["C", 1.0, 0.5, 0.4251], ["C", 0.1667, 0.8333, 0.4251], ["C", 0.0, 0.0, 0.4251], ["C", 0.1667, 0.3333, 0.4251], ["C", 0.3333, 0.6667, 0.4251], ["C", 0.3333, 0.1667, 0.4251], ["C", 0.5, 0.5, 0.4251], ["C", 0.6667, 0.8333, 0.4251], ["C", 0.5, 1.0, 0.4251], ["C", 0.6667, 0.3333, 0.4251], ["C", 0.8333, 0.6667, 0.4251], ["C", 0.8333, 0.1667, 0.4251], ["Si", 1.0, 0.5, 0.3832], ["Si", 0.1667, 0.8333, 0.3832], ["Si", 0.0, 0.0, 0.3832], ["Si", 0.1667, 0.3333, 0.3832], ["Si", 0.3333, 0.6667, 0.3832], ["Si", 0.3333, 0.1667, 0.3832], ["Si", 0.5, 0.5, 0.3832], ["Si", 0.6667, 0.8333, 0.3832], ["Si", 0.5, 1.0, 0.3832], ["Si", 0.6667, 0.3333, 0.3832], ["Si", 0.8333, 0.6667, 0.3832], ["Si", 0.8333, 0.1667, 0.3832], ["C", 0.1667, 0.6667, 0.3693], ["C", 0.3333, 0.0, 0.3693], ["C", 0.1667, 0.1667, 0.3693], ["C", 0.3333, 0.5, 0.3693], ["C", 0.5, 0.8333, 0.3693], ["C", 0.5, 0.3333, 0.3693], ["C", 0.6667, 0.6667, 0.3693], ["C", 0.8333, 0.0, 0.3693], ["C", 0.6667, 0.1667, 0.3693], ["C", 0.8333, 0.5, 0.3693], ["C", 0.0, 0.8333, 0.3693], ["C", 0.0, 0.3333, 0.3693], ["H", 0.1667, 0.6667, 0.3456], ["H", 0.3333, 0.0, 0.3456], ["H", 0.1667, 0.1667, 0.3456], ["H", 0.3333, 0.5, 0.3456], ["H", 0.5, 0.8333, 0.3456], ["H", 0.5, 0.3333, 0.3456], ["H", 0.6667, 0.6667, 0.3456], ["H", 0.8333, 0.0, 0.3456], ["H", 0.6667, 0.1667, 0.3456], ["H", 0.8333, 0.5, 0.3456], ["H", 0.0, 0.8333, 0.3456], ["H", 0.0, 0.3333, 0.3456], ["Si", 0.9942, 0.4963, 0.9989], ["Si", 0.1636, 0.8376, 0.9996], ["Si", 0.9981, 0.002, 0.0004], ["Si", 0.1555, 0.3329, 0.9969], ["Si", 0.3292, 0.6671, 0.0007], ["Si", 0.3335, 0.1704, 0.0009], ["Si", 0.5009, 0.5067, 0.9986], ["Si", 0.6676, 0.8368, 0.0007], ["Si", 0.4958, 0.001, 0.9998], ["Si", 0.6662, 0.3388, 0.9993], ["Si", 0.8308, 0.6694, 0.0009], ["Si", 0.829, 0.1649, 0.0019], ["C", 0.1626, 0.6682, 0.0127], ["C", 0.3311, 0.0015, 0.0141], ["C", 0.1649, 0.1697, 0.0124], ["C", 0.3285, 0.4987, 0.012], ["C", 0.4985, 0.8349, 0.0131], ["C", 0.4989, 0.338, 0.0134], ["C", 0.6654, 0.6698, 0.0145], ["C", 0.8326, 0.0008, 0.0149], ["C", 0.6626, 0.1678, 0.0133], ["C", 0.8323, 0.5034, 0.0137], ["C", 0.9984, 0.836, 0.0142], ["C", 0.9951, 0.3327, 0.0147], ["Si", 0.1653, 0.6666, 0.0551], ["Si", 0.3329, 1.0, 0.0557], ["Si", 0.1662, 0.1676, 0.055], ["Si", 0.3319, 0.4988, 0.0547], ["Si", 0.4999, 0.8336, 0.0554], ["Si", 0.5, 0.3346, 0.0552], ["Si", 0.6664, 0.667, 0.0558], ["Si", 0.8336, 0.9998, 0.0561], ["Si", 0.6657, 0.167, 0.0554], ["Si", 0.8333, 0.5005, 0.0554], ["Si", 0.9998, 0.8337, 0.0558], ["Si", 0.9995, 0.3334, 0.0556], ["C", 0.1667, 0.5, 0.0695], ["C", 0.3333, 0.8333, 0.0695], ["C", 0.1667, 1.0, 0.0695], ["C", 0.3333, 0.3333, 0.0695], ["C", 0.5, 0.6667, 0.0695], ["C", 0.5, 0.1667, 0.0695], ["C", 0.6667, 0.5, 0.0695], ["C", 0.8333, 0.8333, 0.0695], ["C", 0.6667, 1.0, 0.0695], ["C", 0.8333, 0.3333, 0.0695], ["C", 0.0, 0.6667, 0.0695], ["C", 0.0, 0.1667, 0.0695], ["Si", 0.1667, 0.5, 0.1113], ["Si", 0.3333, 0.8333, 0.1113], ["Si", 0.1667, 1.0, 0.1113], ["Si", 0.3333, 0.3333, 0.1113], ["Si", 0.5, 0.6667, 0.1113], ["Si", 0.5, 0.1667, 0.1113], ["Si", 0.6667, 0.5, 0.1113], ["Si", 0.8333, 0.8333, 0.1113], ["Si", 0.6667, 1.0, 0.1113], ["Si", 0.8333, 0.3333, 0.1113], ["Si", 0.0, 0.6667, 0.1113], ["Si", 0.0, 0.1667, 0.1113], ["C", 0.1667, 0.6667, 0.1253], ["C", 0.3333, 0.0, 0.1253], ["C", 0.1667, 0.1667, 0.1253], ["C", 0.3333, 0.5, 0.1253], ["C", 0.5, 0.8333, 0.1253], ["C", 0.5, 0.3333, 0.1253], ["C", 0.6667, 0.6667, 0.1253], ["C", 0.8333, 0.0, 0.1253], ["C", 0.6667, 0.1667, 0.1253], ["C", 0.8333, 0.5, 0.1253], ["C", 0.0, 0.8333, 0.1253], ["C", 0.0, 0.3333, 0.1253], ["Si", 0.1667, 0.6667, 0.167], ["Si", 0.3333, 0.0, 0.167], ["Si", 0.1667, 0.1667, 0.167], ["Si", 0.3333, 0.5, 0.167], ["Si", 0.5, 0.8333, 0.167], ["Si", 0.5, 0.3333, 0.167], ["Si", 0.6667, 0.6667, 0.167], ["Si", 0.8333, 0.0, 0.167], ["Si", 0.6667, 0.1667, 0.167], ["Si", 0.8333, 0.5, 0.167], ["Si", 0.0, 0.8333, 0.167], ["Si", 0.0, 0.3333, 0.167], ["C", 1.0, 0.5, 0.1808], ["C", 0.1667, 0.8333, 0.1808], ["C", 0.0, 0.0, 0.1808], ["C", 0.1667, 0.3333, 0.1808], ["C", 0.3333, 0.6667, 0.1808], ["C", 0.3333, 0.1667, 0.1808], ["C", 0.5, 0.5, 0.1808], ["C", 0.6667, 0.8333, 0.1808], ["C", 0.5, 1.0, 0.1808], ["C", 0.6667, 0.3333, 0.1808], ["C", 0.8333, 0.6667, 0.1808], ["C", 0.8333, 0.1667, 0.1808], ["Si", 1.0, 0.5, 0.2227], ["Si", 0.1667, 0.8333, 0.2227], ["Si", 0.0, 0.0, 0.2227], ["Si", 0.1667, 0.3333, 0.2227], ["Si", 0.3333, 0.6667, 0.2227], ["Si", 0.3333, 0.1667, 0.2227], ["Si", 0.5, 0.5, 0.2227], ["Si", 0.6667, 0.8333, 0.2227], ["Si", 0.5, 1.0, 0.2227], ["Si", 0.6667, 0.3333, 0.2227], ["Si", 0.8333, 0.6667, 0.2227], ["Si", 0.8333, 0.1667, 0.2227], ["C", 0.1667, 0.6667, 0.2366], ["C", 0.3333, 0.0, 0.2366], ["C", 0.1667, 0.1667, 0.2366], ["C", 0.3333, 0.5, 0.2366], ["C", 0.5, 0.8333, 0.2366], ["C", 0.5, 0.3333, 0.2366], ["C", 0.6667, 0.6667, 0.2366], ["C", 0.8333, 0.0, 0.2366], ["C", 0.6667, 0.1667, 0.2366], ["C", 0.8333, 0.5, 0.2366], ["C", 0.0, 0.8333, 0.2366], ["C", 0.0, 0.3333, 0.2366], ["H", 0.1667, 0.6667, 0.2603], ["H", 0.3333, 0.0, 0.2603], ["H", 0.1667, 0.1667, 0.2603], ["H", 0.3333, 0.5, 0.2603], ["H", 0.5, 0.8333, 0.2603], ["H", 0.5, 0.3333, 0.2603], ["H", 0.6667, 0.6667, 0.2603], ["H", 0.8333, 0.0, 0.2603], ["H", 0.6667, 0.1667, 0.2603], ["H", 0.8333, 0.5, 0.2603], ["H", 0.0, 0.8333, 0.2603], ["H", 0.0, 0.3333, 0.2603], ["O", 0.8316, 0.1578, 0.6414], ["O", 0.1488, 0.7721, 0.6881], ["O", 0.8608, 0.9519, 0.8105], ["O", 0.2027, 0.1572, 0.6865], ["O", 0.0552, 0.7138, 0.858], ["O", 0.8352, 0.3416, 0.9154], ["Ta", 0.7873, 0.797, 0.6699], ["Al", 0.6971, 0.3806, 0.9269], ["O", 0.0125, 0.2602, 0.6944], ["Ta", 0.8196, 0.1486, 0.6818], ["O", 0.2445, 0.003, 0.7854], ["O", 0.8346, 0.691, 0.9644], ["Al", 0.8413, 0.0038, 0.9422], ["O", 0.0224, 0.0765, 0.7447], ["O", 0.325, 0.6742, 0.9641], ["O", 0.2376, 0.6059, 0.8467], ["O", 0.6496, 0.3019, 0.7534], ["Al", 0.992, 0.8341, 0.9462], ["O", 0.2189, 0.3804, 0.7519], ["Ta", 0.5726, 0.9437, 0.7792], ["O", 0.3453, 0.1697, 0.6421], ["O", 0.4754, 0.02, 0.7585], ["O", 0.4932, 0.1931, 0.8135], ["Al", 0.6556, 0.6794, 0.9419], ["O", 0.9085, 0.1548, 0.9156], ["Ta", 0.8076, 0.7602, 0.8182], ["O", 0.1547, 0.8565, 0.9632], ["O", 0.8204, 0.511, 0.706], ["O", 0.6825, 0.8362, 0.6406], ["O", 0.5224, 0.71, 0.9172], ["Al", 0.175, 0.4596, 0.8711], ["O", 0.217, 0.5268, 0.9066], ["O", 0.939, 0.4837, 0.7538], ["O", 0.92, 0.2368, 0.7672], ["O", 0.6742, 0.1649, 0.8665], ["O", 0.4419, 0.357, 0.7816], ["O", 0.5308, 0.2136, 0.9159], ["O", 0.5062, 0.3083, 0.6897], ["O", 0.6862, 0.127, 0.802], ["O", 0.1201, 0.5305, 0.702], ["Ta", 0.5347, 0.0773, 0.8383], ["Al", 0.3643, 0.3321, 0.6661], ["O", 0.5232, 0.5361, 0.9634], ["O", 0.6696, 0.3478, 0.9642], ["O", 0.6287, 0.6447, 0.7996], ["Ta", 0.3847, 0.0655, 0.9361], ["O", 0.8289, 0.6845, 0.6427], ["Al", 0.8461, 0.2305, 0.8862], ["O", 0.7794, 0.9673, 0.6906], ["O", 0.0799, 0.1868, 0.8014], ["O", 0.6769, 0.1961, 0.695], ["O", 0.4782, 0.9959, 0.963], ["O", 0.033, 0.4776, 0.6448], ["Al", 0.8257, 0.7097, 0.8959], ["Ta", 0.0183, 0.5537, 0.8344], ["O", 0.4821, 0.474, 0.6419], ["Ta", 0.4522, 0.5337, 0.7769], ["Al", 0.912, 0.0671, 0.7759], ["O", 0.2905, 0.501, 0.8015], ["Al", 0.5071, 0.1703, 0.665], ["O", 0.3165, 0.1883, 0.7394], ["O", 0.2255, 0.0382, 0.9103], ["O", 0.9556, 0.7572, 0.7987], ["O", 0.7052, 0.5488, 0.9144], ["O", 0.4248, 0.7608, 0.6974], ["O", 0.4912, 0.9927, 0.6435], ["Al", 0.1253, 0.8143, 0.7818], ["O", 0.9875, 0.4117, 0.8651], ["Ta", 0.3503, 0.6991, 0.9243], ["O", 0.12, 0.3225, 0.9618], ["O", 0.8124, 0.8356, 0.9201], ["O", 0.6458, 0.2949, 0.6416], ["O", 0.1902, 0.3106, 0.8593], ["O", 0.1839, 0.8571, 0.6395], ["O", 0.0147, 0.9844, 0.6424], ["O", 0.895, 0.1291, 0.8582], ["O", 0.3426, 0.165, 0.9644], ["Al", 0.4577, 0.6125, 0.7029], ["O", 0.9832, 0.4729, 0.9636], ["O", 0.3206, 0.8568, 0.9102], ["O", 0.686, 0.8478, 0.9641], ["O", 0.485, 0.8855, 0.8218], ["O", 0.7312, 0.9553, 0.7612], ["Ta", 0.0159, 0.6101, 0.7177], ["O", 0.632, 0.6614, 0.6896], ["Ta", 0.1456, 0.9626, 0.6716], ["Ta", 0.0536, 0.1364, 0.8433], ["O", 0.8285, 0.1473, 0.9656], ["O", 0.8292, 0.466, 0.8147], ["O", 0.7933, 0.7225, 0.8581], ["O", 0.3107, 0.4391, 0.6911], ["O", 0.0082, 0.7779, 0.9089], ["Ta", 0.3364, 0.824, 0.6709], ["O", 0.1703, 0.7033, 0.8034], ["O", 0.3535, 0.9844, 0.8577], ["O", 0.3544, 0.013, 0.6843], ["O", 0.0898, 0.9882, 0.8573], ["O", 0.4411, 0.7364, 0.7792], ["Ta", 0.826, 0.3441, 0.7808], ["O", 0.4977, 0.5843, 0.7385], ["O", 0.3275, 0.6869, 0.642], ["O", 0.9849, 0.989, 0.9628], ["O", 0.0993, 0.7621, 0.7452], ["Al", 0.1198, 0.3569, 0.7853], ["Ta", 0.4167, 0.1624, 0.7728], ["Al", 0.1337, 0.427, 0.6711], ["O", 0.0171, 0.4125, 0.8054], ["Al", 0.6585, 0.3443, 0.7126], ["O", 0.1832, 0.3335, 0.6432], ["Ta", 0.1724, 0.2248, 0.7253], ["Al", 0.3253, 0.6886, 0.8126], ["O", 0.9702, 0.8613, 0.6927], ["Ta", 0.1766, 0.897, 0.881], ["Al", 0.9555, 0.312, 0.9445]]}, "definitions": "The barrier for holes is the channel's valence edge less the insulator's, and that for electrons is the insulator's conduction edge less the channel's. By our own rule, the glass's valence edge passes over one filled level for every 20 anions, which in oxides usually puts it 0.2 to 0.7 eV under the highest, and with nitrogen can put it further. Its conduction edge passes over up to as many empty levels that are spread over fewer than ten atoms.", "run_times": ["r²SCAN and HSE06 on the channel's crystal (8 atoms): 8 s on 16 vCPUs (Intel Xeon).", "melt, quench and vibrations of the glass with PET-MAD, 6 runs (108 atoms): 1,697 to 1,790 s each on 4 vCPUs (AMD EPYC).", "r²SCAN relaxation of the glass in the DFT code, 6 runs (108 atoms): 125 to 575 s each on 16 vCPUs (AMD EPYC).", "levels of the glass in the DFT code, once with HSE06 and twice with dielectric-dependent PBE0, 6 runs (108 atoms): 189 to 618 s each on 16 vCPUs (AMD EPYC, Intel Xeon).", "melt and quench of the insulator on the channel with PET-MAD, 10 runs (282 atoms): 605 to 2,704 s each on 16 vCPUs (AMD EPYC, Intel Xeon).", "r²SCAN relaxation of the stack in the DFT code, 10 runs (378 atoms): 206 to 705 s each on 16 vCPUs (AMD EPYC, Intel Xeon)."]}